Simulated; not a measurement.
{"formula": "CaAl2SiO6", "space_group": "C2", "property": "band gap", "method": {"name": "HSE06, without phonons or spin–orbit coupling, but for the values that name the coupling", "program": "dft"}, "notes": ["HSE06's band edges were sought on its k-mesh, at points where the ground state's bands lie at or near their edges, and where its own levels pointed to a narrower gap. So a place that symmetry doesn't fix is usually taken from those bands, and is only rough.", "Coordinates of k are in the reciprocal axes of the conventional cell."], "structure": {"cell": {"a": 9.604, "b": 8.633, "c": 5.281, "beta": 105.93}, "sites": [["Ca", "2a", 0, 0, 0], ["Ca", "2b", 0, 0.3775, 0.5], ["Al", "2a", 0, 0.5996, 0], ["Al", "2b", 0, 0.7789, 0.5], ["Al", "4c", 0.2146, 0.2878, 0.0368], ["Si", "4c", 0.2091, 0.0931, 0.5323], ["O", "4c", 0.0959, 0.7712, 0.8627], ["O", "4c", 0.1134, 0.6071, 0.3825], ["O", "4c", 0.1283, 0.4597, 0.928], ["O", "4c", 0.1389, 0.9244, 0.4458], ["O", "4c", 0.1431, 0.2031, 0.2756], ["O", "4c", 0.1459, 0.1636, 0.7628]], "relaxed_in": "r²SCAN", "starting_structure": "a calculated one from the Open Quantum Materials Database"}, "values": {"band_gap_eV": 6.53, "gap_type": "indirect", "valence_top_at": "near k = (0.24, 0.03, 0.21)", "conduction_bottom_at": "Γ", "least_direct_gap_eV": 6.57, "least_direct_gap_at": "Γ", "band_gap_with_spin_orbit_eV": 6.53}, "ground_state": {"method": "r²SCAN", "program": "dft", "energy_above_hull_meV_per_atom": 21, "band_gap_eV": 5.5, "magnetic_order": "none"}, "notes_on_the_results": {"notes": ["Spin–orbit coupling doesn't change the gap in r²SCAN on this structure, and so is taken not to change HSE06's."], "on_the_method": {"known_error": "In our tests on 19 crystals other than halides to which it gave over 6 eV, HSE06 missed the measured gap, mostly an edge of absorption, by 0.65 eV on average, and was usually too narrow."}}, "run_times": {"this_property": ["HSE06 single point with band energies (20 atoms, 30 k-points, bands at 6 k-points): 21 s on 16 vCPUs (AMD EPYC).", "r²SCAN+SOC single point with band energies (20 atoms, 48 k-points, with a search for the band edges over many further k-points): 41 s on 16 vCPUs (AMD EPYC).", "Together these used 17 vCPU-minutes.", "Of these, the runs added for a study of the band edges with spin–orbit coupling (methods run: r²SCAN+SOC) used 11 vCPU-minutes.", "A calculation may also rest on runs that weren't added for it."]}}